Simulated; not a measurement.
{"formula": "FeNi3Al", "space_group": "C2/m", "property": "Bader charges", "method": {"name": "r²SCAN, with Bader's analysis of the density", "program": "our DFT code", "known_error": "In our tests on over 100 crystals, our DFT code's and VASP's mean charges of an element differed by 0.01 e in the median, and by about 0.3 e at most, in perchlorates, where our DFT code's match a calculation with all the electrons."}, "notes": ["Sites are numbered by element in the order of the structure's list, and are given only where an element's atoms differ by 0.05 e or more.", "A Bader charge is not an oxidation state: in a salt it's usually smaller, and in an alloy it also counts how the atoms share the space.", "Our own script averages the atoms' charges, and gives any maximum of the density on a bond between two like atoms of a non-metal or metalloid to those atoms.", "Electrons between the atoms, as in an electride, count as an atom's unless the density has a maximum there.", "The remaining notes are on the crystal's structure and ground state.", "r²SCAN puts the magnetic metals Cr, Fe and Co too low in energy beside many of their compounds, so one that has been made can seem unstable, most of all where that element is among its competing phases.", "r²SCAN can give a metal moments that are too large, or that the real one lacks, and can choose the wrong order."], "structure": {"cell": {"a": 13.257, "b": 3.411, "c": 5.116, "beta": 103}, "sites": [["Fe", "4i", 0.1999, 0, 0.3352], ["Ni", "4i", 0.0005, 0, 0.2479], ["Ni", "4i", 0.2028, 0, 0.8514], ["Ni", "4i", 0.4016, 0, 0.9443], ["Al", "4i", 0.3991, 0, 0.4364]], "relaxed_in": "r²SCAN", "starting_structure": "a calculated one from the Alexandria database"}, "values": {"mean_charges_e": {"Fe": 0.0, "Ni": -0.62, "Al": 1.87}, "charges_of_unlike_sites_e": {"Ni1": -0.88, "Ni2": -0.61, "Ni3": -0.37}, "mean_basin_volumes_Å3": {"Fe": 11.9, "Ni": 12.9, "Al": 5.7}}, "ground_state": {"method": "r²SCAN", "program": "our DFT code", "energy_above_hull_meV_per_atom": 112, "magnetic_order": "ferromagnetic"}, "run_times": {"this_property": ["Our DFT code, r²SCAN single point with Bader charges (10 atoms, 864 k-points, spin-polarised): 92 s on 16 vCPUs (Intel Xeon)."]}}